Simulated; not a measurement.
{"formula": "Sc5Rh2Al4", "space_group": "Pbam", "property": "optical response and colour of a metal", "method": {"name": "r²SCAN", "program": "dft", "known_error": "In our tests on 21 metals, its reflectance near 633 nm missed the measured one by 4 percentage points in the median, but by 19 to 28 in copper, TiN and AuAl₂, and in an earlier test by 38 in VN."}, "notes": ["The spectrum is that of independent particles, without local fields or spin–orbit coupling. The free electrons' damping isn't calculated, but taken as 0.1 eV. The transitions between bands are smeared by 0.1 eV, and their lifetimes, which would smooth peaks and dips, are left out.", "A reflectance is a flat surface's at normal incidence, and the colour is that of its mirror reflection in daylight. They and ε are means over polarisations. The film is free-standing and has that mean ε, and the sunlight is AM1.5G. The sphere is far smaller than the wavelength, and a value for a range is a mean over photon energy.", "The lowest plasmon is taken as the first energy at which ε₁ rises through zero with an ε₂ under 2, or under 5 if that zero is sharp. The strongest peak of energy loss can lie far higher. Over 8 eV ε₁ often grazes zero, so the plasmon can be many eV wide, and another zero could have counted. Its energy hasn't been tested against measurement."], "structure": {"cell": {"a": 7.426, "b": 16.953, "c": 3.243}, "sites": [["Sc", "2a", 0, 0, 0], ["Sc", "4g", 0.1229, 0.42, 0], ["Sc", "4g", 0.2432, 0.2206, 0], ["Rh", "4h", 0.025, 0.3065, 0.5], ["Al", "4h", 0.07, 0.8502, 0.5], ["Al", "4h", 0.2103, 0.572, 0.5]], "relaxed_in": "r²SCAN", "starting_structure": "a guess, made by putting other elements into another crystal's structure, and relaxing or resizing it with learned potentials"}, "values": {"unscreened_plasma_energy_of_free_electrons_eV": 2.82, "least_unscreened_plasma_energy_over_polarisations_eV": 2.06, "polarisation_of_plasmon_and_onset": "along c", "lowest_plasmon_eV": 13.88, "interband_onset_eV": null, "reflectance_percent": {"450 nm": 51, "550 nm": 53, "633 nm": 54, "650 nm": 54}, "permittivity_at_633_nm": {"ε1": -0.06, "ε2": 19}, "interband_ε2": {"0.5 eV": 99, "0.75 eV": 57, "1 eV": 34, "1.25 eV": 24, "1.5 eV": 22, "2 eV": 18, "3 eV": 13, "5 eV": 9.4}, "plasmonic_quality_−ε1/ε2_at_633_nm": 0.0, "colour_CIELAB": {"L*": 78, "a*": 0, "b*": 2, "C*": 2}, "sunlight_absorbed_by_an_opaque_piece_percent": 41, "daylight_through_a_10_nm_film_percent": 25, "width_of_hyperbolic_range_eV": 0.0, "absorption_of_a_small_sphere_in_water_um2_per_um3": {"400 to 700 nm": 16, "700 to 1350 nm": 5.7}, "mean_interband_ε2_from_800_to_2500_nm": 43}, "ground_state": {"method": "r²SCAN", "program": "dft", "energy_above_hull_meV_per_atom": 31, "magnetic_order": "none"}, "notes_on_the_results": {"notes": ["The free electrons' plasma energy is 2.82 eV (2.4 along a, 2.1 along b and 3.7 along c). The plasmon is given for light polarised along c, where the crystal conducts best. That polarisation's ε₁ first rises through zero at 4.31 eV, but with an ε₂ of 10 that is too damped to count as a plasmon. The lowest zero that is sharp, or has little loss, is the plasmon at 13.88 eV.", "For light polarised along c, the ε₂ of the transitions between bands is already over 1 at 0.3 eV, the lowest energy that is looked at, so no onset is given. A clear window, in which it stays under 1 just above the plasmon, is looked for only where the plasmon lies under 5 eV.", "At 633 nm, by axis, ε is −2.6 + 15i along a, 5.5 + 23i along b and −3.1 + 18i along c. Depending on the polarisation, it reflects 53% along a, 53% along b and 55% along c, a contrast of 2 points.", "The absorption of a small sphere of it in water has no strong, clear peak between 0.5 and 5 eV, but rises to 54 μm² per μm³ by 5 eV. The sphere's plasmon needs ε₁ near −3.5 and a small ε₂.", "From 1.22 eV to 2.24 eV, ε₁ is negative for one polarisation and positive for another, and that is the widest of several such stretches. But to count as hyperbolic it has to be larger in size than ε₂ in both, and no such range is 0.05 eV wide. Within that stretch it comes nearest at 1.79 eV, where ε is −5.7 + 17i along a, 7.0 + 21i along b and −3.1 + 19i along c."]}, "run_times": {"this_property": ["r²SCAN single point with independent-particle optics (22 atoms, 160 k-points, 80-point k-mesh for the optics, 293 bands, k·p interpolation between the k-points): 1.9 min on 16 vCPUs (AMD EPYC)."]}}